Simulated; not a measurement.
{"formula": "Zr5Zn4Si4", "space_group": "I4/m", "property": "electric field gradients and quadrupole couplings", "method": {"name": "r²SCAN", "program": "dft", "known_error": "In our tests on 74 crystals, 83 quadrupole couplings of various elements lay typically 10% from the measured ones, and within 25% four times in five, though small ones can be far off."}, "notes": ["The gradients are for atoms at rest. Vzz is the tensor's principal value of largest size. A coupling is the size of eQVzz/h, for the isotope's tabulated quadrupole moment Q (Stone, IAEA, INDC(NDS)-0833, 2021). A site's number counts its element's sites in the structure's order."], "caution": "Some of these results are doubtful; see the notes after them.", "values": {"sites": {"Zr1": {"Vzz_1e21_V_per_m2": 1.18, "asymmetry": 0.0, "isotope": "91Zr", "quadrupole_coupling_size_MHz": 5.03, "highest_NQR_line_MHz": 1.51}, "Zr2": {"Vzz_1e21_V_per_m2": -5.08, "asymmetry": 0.92, "isotope": "91Zr", "quadrupole_coupling_size_MHz": 21.6, "highest_NQR_line_MHz": 5.8}, "Zn": {"Vzz_1e21_V_per_m2": -2.22, "asymmetry": 0.98, "isotope": "67Zn", "quadrupole_coupling_size_MHz": 6.55, "highest_NQR_line_MHz": 1.74}, "Si": {"Vzz_1e21_V_per_m2": 1.89, "asymmetry": 0.75}}}, "structure": {"cell": {"a": 10.776, "c": 3.799}, "sites": [["Zr", "2a", 0, 0, 0], ["Zr", "8h", 0.2988, 0.3708, 0], ["Zn", "8h", 0.1042, 0.5855, 0], ["Si", "8h", 0.0595, 0.2452, 0]], "relaxed_in": "r²SCAN", "starting_structure": "a calculated one from the Alexandria database"}, "ground_state": {"method": "r²SCAN", "program": "dft", "energy_above_hull_meV_per_atom": 82, "magnetic_order": "none"}, "notes_on_the_results": {"notes": ["At Zr1, Zr2 and Si, a coarser mesh of k-points may change the gradient by up to a quarter, or by 0.04 × 10²¹ V/m² where it is small.", "Where the asymmetry is near 1, Vzz's sign and axis say little."]}, "run_times": {"this_property": ["r²SCAN single point with electric field gradients, 2 runs (13 atoms): 10 s (648 k-points) and 15 s (1,029 k-points) on 16 vCPUs (AMD EPYC)."]}}